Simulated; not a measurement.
{"formula": "BiPt3O6", "space_group": "Cmmm", "property": "optical response and colour of a metal", "method": {"name": "r²SCAN", "program": "dft", "known_error": "In our tests on 21 metals, its reflectance near 633 nm missed the measured one by 4 percentage points in the median, but by 19 to 28 in copper, TiN and AuAl₂, and in an earlier test by 38 in VN."}, "notes": ["The spectrum is that of independent particles, without local fields or spin–orbit coupling. The free electrons' damping isn't calculated, but taken as 0.1 eV. The transitions between bands are smeared by 0.1 eV, and their lifetimes, which would smooth peaks and dips, are left out.", "A reflectance is a flat surface's at normal incidence, and the colour is that of its mirror reflection in daylight. They and ε are means over polarisations. The film is free-standing and has that mean ε, and the sunlight is AM1.5G. The sphere is far smaller than the wavelength, and a value for a range is a mean over photon energy. The dip is the lowest clear local minimum from 390 to 750 nm, and its place is only rough.", "The lowest plasmon is taken as the first energy at which ε₁ rises through zero with an ε₂ under 2, or under 5 if that zero is sharp. The strongest peak of energy loss can lie far higher."], "structure": {"cell": {"a": 7.193, "b": 10.241, "c": 3.446}, "sites": [["Bi", "2a", 0, 0, 0], ["Pt", "2b", 0.5, 0, 0], ["Pt", "4f", 0.25, 0.25, 0.5], ["O", "4j", 0, 0.1622, 0.5], ["O", "8p", 0.2033, 0.3671, 0]], "relaxed_in": "r²SCAN", "starting_structure": "a calculated one from the Alexandria database"}, "values": {"unscreened_plasma_energy_of_free_electrons_eV": 2.42, "least_unscreened_plasma_energy_over_polarisations_eV": 1.63, "polarisation_of_plasmon_and_onset": "along c", "lowest_plasmon_eV": 7.94, "interband_onset_eV": null, "reflectance_percent": {"450 nm": 34, "550 nm": 30, "633 nm": 32, "650 nm": 31}, "permittivity_at_633_nm": {"ε1": 9.5, "ε2": 5.3}, "dip_in_reflectance": {"wavelength_nm": 510, "reflectance_percent": 28}, "interband_ε2": {"0.5 eV": 9.6, "0.75 eV": 12, "1 eV": 7.1, "1.25 eV": 4.5, "1.5 eV": 2.3, "2 eV": 5.6, "3 eV": 7.3, "5 eV": 7.5}, "colour_CIELAB": {"L*": 62, "a*": 5, "b*": -3, "C*": 6}, "sunlight_absorbed_by_an_opaque_piece_percent": 68, "daylight_through_a_10_nm_film_percent": 51, "width_of_hyperbolic_range_eV": 0.0, "absorption_of_a_small_sphere_in_water_um2_per_um3": {"400 to 700 nm": 10, "700 to 1350 nm": 8.0}, "mean_interband_ε2_from_800_to_2500_nm": 6.8}, "ground_state": {"method": "r²SCAN", "program": "dft", "energy_above_hull_meV_per_atom": 93, "magnetic_order": "none"}, "notes_on_the_results": {"notes": ["The free electrons' plasma energy is 2.42 eV (1.9 along a, 1.6 along b and 3.3 along c). The plasmon is given for light polarised along c, where the crystal conducts best. That polarisation's ε₁ first rises through zero at 1.41 eV, but with an ε₂ of 4.4 that is too damped to count as a plasmon. With such a loss a zero counts only if its width is under a fifth of its energy, and this one's width is 0.49 eV. The lowest zero that is sharp, or has little loss, is the plasmon at 7.94 eV. By axis, the lowest plasmons are: none under 8 eV (a zero at 0.77 eV is too damped) along a, none under 8 eV (a zero at 0.55 eV is too damped) along b and 7.94 eV (a zero at 1.41 eV is too damped) along c.", "Up to 8 eV, the mean ε₂ of the transitions between bands has local peaks of 9.0 at 2.8 eV and 8.4 at 3.6 eV. For light polarised along c, the ε₂ of the transitions between bands is already over 1 at 0.3 eV, the lowest energy that is looked at, so no onset is given. A clear window, in which it stays under 1 just above the plasmon, is looked for only where the plasmon lies under 5 eV.", "At 633 nm, depending on the polarisation, it reflects 30% along a, 33% along b and 33% along c, a contrast of 3 points.", "Between 0.5 and 5 eV, a small sphere of it in water absorbs with its most prominent peak at 1.20 eV, where its cross-section for each volume is 11 μm² per μm³ and ε is −1.6 + 7.4i for the polarisation that absorbs most. By 5 eV that cross-section has risen further, to 37. The sphere's plasmon needs ε₁ near −3.5 and a small ε₂.", "From 6.82 eV to 7.85 eV, ε₁ is negative for one polarisation and positive for another, and that is the widest of several such stretches. But to count as hyperbolic it has to be larger in size than ε₂ in both, and no such range is 0.05 eV wide. Within that stretch it comes nearest at 7.44 eV, where ε is 1.6 + 5.8i along a, −1.3 + 5.5i along b and −0.96 + 3.9i along c."]}, "run_times": {"this_property": ["r²SCAN single point with independent-particle optics (10 atoms, 432 k-points, 216-point k-mesh for the optics, 110 bands, k·p interpolation between the k-points): 53 s on 4 vCPUs (AMD EPYC)."]}}